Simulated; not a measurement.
{"property": "adsorption energy", "adsorbate": "Cl", "adsorbate_name": "chlorine atom", "adsorbate_formula": "Cl", "surface": "bare Cu(111)", "series": ["Adsorption of single atoms on bare Cu(111), changing the element", "Adsorption of Cl on the close-packed faces of bare metals, changing the metal", "Adsorption of Cl on bare Cu, changing the face", "Adsorption of Cl on the metals, nitrides and oxides that meet in selective deposition, changing the surface"], "definition": "The energy of the slab with one adsorbate, less those of the relaxed clean slab and the free adsorbate, so that a negative one means binding. It has no zero-point, thermal or spin–orbit term.", "method": "Plane-wave PAW DFT, with a dipole correction and Gaussian smearing of 0.2 eV, extrapolated to none. r²SCAN+rVV10 relaxed the slabs at a cutoff of 570 eV with a shifted 2×2 mesh, and their energies are single points with a shifted 4×4 mesh. rev-vdW-DF2, vdW-DF2 and RPBE each relaxed the lowest structure and its references again, with no search of its own (so a looser form may be lower in it) and with the slab scaled to its own lattice, at 510 eV (570 for vdW-DF2). The free adsorbate is in a box, at Γ with 0.01 eV of smearing. The DFT code's cutoffs are the middle of a smooth edge, and its single points have its search for lower electronic states. The slab's runs have no spin, and that with the adsorbate was tested for a magnetic state.", "slab": "The slab was cut from the bulk crystal, with 4 atomic layers. The lowest 2 are held at the bulk's places. Its cell has 64 Cu, and one adsorbate on one side, which is 1.14 per nm².", "search": "The learned potential PET-MAD with D3 and another learned potential proposed poses from 128 starts and 16 further moves. DFT took a few steps in 5 trials, and went on to relax 3. The search didn't look for reactions with the surface or for sites beneath it, which may lie lower. Starts were put in contact, so a barrier may lie between the gas and a structure here.", "known_errors": "Against 21 measured energies of atoms, CH₃, CO and NO on late transition metals, most at a higher coverage than ours, r²SCAN+rVV10 failed our check. It missed them by 0.55 eV on average (23% of their mean), always binding too strongly, and changes between like cases by 0.14 eV (38%). The other methods' errors in the energies were 20% in rev-vdW-DF2, 8% in vdW-DF2 and 8% in RPBE. For CO and NO alone r²SCAN+rVV10's error was 51%, and it put CO on another site on 4 of 5 metals where it is measured on top. None of those adsorbates had Cl. Against the RPA on its own structures, on Cu, Ru, Mo and TiN, r²SCAN+rVV10 bound molecules more strongly by 0.42 eV on average (44%, in 38 cases), and atoms and radicals by 0.45 eV (12%, in 17). rev-vdW-DF2 did so by 21% and 13%. In 70 random cases, two searches that were at least as thorough as this one differed by over 0.05 eV in five (by up to 1.2 eV, or about 50%), and in a sixth only one of them found a minimum with the molecule whole. So a lower structure is missed in a few per cent or more. In 25 cases, 1.3 to 2 times the area moved the energy by 0.02 eV on average (1%), and 0.19 at most. On ten metallic faces two more held layers moved CO's and O's energies by 0.06 eV on average (2%), and by 0.13 at most.", "adsorption_energy_eV": {"r²SCAN+rVV10": -3.59, "rev-vdW-DF2": -3.38, "vdW-DF2": -2.92, "RPBE": -2.93}, "the_same_from_half_of_Cl2_eV": {"r²SCAN+rVV10": -2.28, "rev-vdW-DF2": -1.97, "vdW-DF2": -1.79, "RPBE": -1.64}, "in_r²SCAN+rVV10": {"geometry": {"about": "A bond here is a distance within 0.4 Å of the sum of two covalent radii, or 0.3 Å with H.", "binding": "It is bonded to 3 Cu of the surface, in a hollow with no atom of the next layer beneath it.", "bonds_to_the_surface": {"adsorbate Cl to surface Cu": {"ang": [2.35, 2.36, 2.37], "bond_index_ICOBI": [0.16, 0.16, 0.16]}}, "height_of_its_lowest_Cl_over_the_outermost_Cu_ang": 1.86, "largest_move_in_the_slab_but_for_H_ang": {"Cu": 0.07}, "shortest_distance_to_its_periodic_images_ang": 10.07}, "parts_of_the_energy_eV": {"straining_the_slab": 0.07, "joining_the_two_in_those_shapes": -3.66}, "rVV10's_term_within_the_whole_eV": -0.17, "bader_charges_e": {"net_on_the_adsorbate's_atoms": -0.55, "at_its_closest_bonds_before_and_after": {"surface Cu": [-0.03, 0.14]}}, "work_function_clean_and_covered_eV": [4.93, 4.99], "d_band_centre_of_the_clean_site_from_the_fermi_level_eV": {"Cu": -2.6}, "moments_muB": {"free_adsorbate": 1.0, "clean_slab": 0.0, "slab_with_the_adsorbate": 0.0, "of_which_on_the_adsorbate_by_hirshfeld": 0.0}, "vibrations": {"about": "Harmonic and unscaled. The slab is fixed but for atoms bonded to the adsorbate (unless 6.5 or more times as heavy as their partner), so some modes are partly the slab's. The zero-point change is with all of it fixed. The adsorbed list has only modes with over 12% of their kinetic energy on the adsorbate. Modes against the surface are rough, and those under 100 cm⁻¹ aren't listed.", "adsorbed_per_cm": [274], "change_of_zero_point_energy_on_adsorption_eV": 0.03}, "other_relaxed_structures": [{"binding": "It is bonded to 3 Cu of the surface, in a hollow with an atom of the next layer beneath it.", "closest_bonds": ["adsorbate Cl to surface Cu, 2.36 Å", "adsorbate Cl to surface Cu, 2.36 Å"], "energy_from_the_same_zero_eV": -3.58}], "structure": {"about": "In Å, from the slab's nearest atom, with z along the outward normal.", "cell_ang": [[10.07, 0.0, 0.0], [-5.035, 8.721, 0.0], [0.0, 0.0, 23.0]], "adsorbate": ["Cl 0.01 1.50 1.81"], "nearest_atoms_of_the_slab": ["Cu 0.00 0.00 0.00", "Cu 1.30 2.26 0.00", "Cu -1.30 2.26 0.00", "Cu 2.55 0.04 -0.07", "Cu -2.55 0.04 -0.07", "Cu 0.00 4.45 -0.07", "Cu -1.24 0.78 -2.06", "Cu 0.01 2.95 -2.06", "Cu 1.26 0.78 -2.06", "Cu 1.27 -2.14 -0.05"]}}, "as_the_other_functionals_relaxed_it": {"rev-vdW-DF2": {"lattice_longer_by_percent": 1.3, "bond_from_its_Cl_to_Cu_ang": 2.38}, "vdW-DF2": {"lattice_longer_by_percent": 5.4, "bond_from_its_Cl_to_Cu_ang": 2.48}, "RPBE": {"lattice_longer_by_percent": 3.2, "bond_from_its_Cl_to_Cu_ang": 2.43}}, "orbital_levels_from_the_vacuum_eV": {"about": "An empty level within 1.2 eV of the vacuum is left out.", "r²SCAN+rVV10": {"free_adsorbate": {"highest_filled": -8.41, "lowest_empty": -7.13}}}, "runs_below": "They are those on the slab with its adsorbate, and any that ran out of memory. The references' had like inputs, and are left out with their warnings. The first steps were stopped after six on purpose, which the DFT code can call a failure.", "run_times": ["relaxations with a learned potential, and not DFT, 2 runs (65 atoms): 1 to 3 s each on one shared H100.", "anneals by molecular dynamics, and relaxations with a learned potential, and not DFT (65 atoms): 32 s on one shared H100.", "search for poses with the learned potential PET-MAD-S 1.6.0 and D3 (65 atoms): 442 s on 16 vCPUs (AMD EPYC).", "r²SCAN+rVV10 first steps from several poses in the DFT code, 2 runs (65 atoms): 83 to 281 s each on 8 vCPUs (AMD EPYC).", "r²SCAN+rVV10 relaxation (65 atoms): 53 s on 8 vCPUs (AMD EPYC).", "r²SCAN+rVV10 forces at displaced structures, for vibrations, in the DFT code (65 atoms): 725 s on 8 vCPUs (AMD EPYC).", "r²SCAN+rVV10 single point (65 atoms): 681 s on 16 vCPUs (AMD EPYC).", "r²SCAN+rVV10 single point (65 atoms): 230 s on 8 vCPUs (AMD EPYC).", "rev-vdW-DF2 relaxation (65 atoms): 40 s on 8 vCPUs (AMD EPYC).", "rev-vdW-DF2 single point (65 atoms): 66 s on 8 vCPUs (AMD EPYC).", "vdW-DF2 relaxation (65 atoms): 83 s on 8 vCPUs (AMD EPYC).", "vdW-DF2 single point (65 atoms): 41 s on 16 vCPUs (AMD EPYC).", "RPBE relaxation (65 atoms): 30 s on 8 vCPUs (AMD EPYC).", "RPBE single point (65 atoms): 33 s on 16 vCPUs (AMD EPYC)."]}